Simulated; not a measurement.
{"material": "amorphous SiO₂/largely crystalline HfO₂ with an oxide layer of 75% Sn and 25% Ag", "family": "dipole layers between amorphous silica and largely crystalline hafnia", "design": {"dopant": "Sn", "codopant": "Ag", "share": 25}, "added_cations_1e14_per_cm2": {"Ag": 1.81, "Sn": 5.44}, "method": "Learned potentials made this structure. NEP89 quenched the two films, and PET-MAD relaxed them, and then, with every mass set to 25 u, melted the middle of the stack at 5000 K, held it at 3200 K for 4.5 ps, cooled it to 1400 K in 9 ps and then to 100 K, and relaxed it. r²SCAN at 500 eV (PAW, Γ point, dipole correction) then relaxed it for up to 12 steps, towards 0.12 eV/Å. Atoms tagged 0 stayed where the potentials put them, and those tagged 2 moved as one body. The undoped stacks' and crystalline oxides' values were calculated beforehand in the DFT code, with the same PAW files. A threshold shift is the vacuum step of a blank, which is the same stack with a layer of HfO₂, less this stack's.", "check_against_measurements": "This method missed its check: for six elements, differences between mean shifts were 0.32 V off, where 0.25 was allowed and predicting no change gives 0.44. That supports a large change's direction, and not its size. The other quantities are unchecked. No measured shift was compared for Ag. No measured shift was compared for Sn.", "limits": "There is no silicon channel, gate metal or fixed charge, and the layer was put at the interface by hand. The potentials have no explicit long-range electrostatics. PET-MAD's energies favour large dipoles more than r²SCAN's do, so it probably exaggerates differences between layers. The slab's free faces can set its gap. The melt's height is fixed by an assumed volume for each oxide, which the added thickness mostly repeats.", "note": "This is one small glass. Its step scatters from glass to glass by 0.6 to 1.2 V, depending on the layer, so only the mean of many is a prediction. A state's shares are as the DFT code divides it among the atoms, and another division would give other shares.", "zero_of_the_shifts": "The blank only adds HfO₂ to HfO₂, which should shift nothing, yet its vacuum step lies 0.26 ± 0.05 V from that of the stack with no layer, for an unknown cause. So the zero of these shifts is unsure by about that much, and those from the blank were mostly more negative than the measured ones. This layer's mean shift is negative from the blank and positive from the stack with no layer, so the calculation doesn't show which way it moves a threshold.", "threshold_shift_of_all_cells_V": {"mean": -0.268, "standard_error": 0.071, "cells": 116, "mean_from_the_stack_with_no_layer": 0.018}, "r2SCAN": {"vacuum_step_hafnia_less_silica_eV": -0.548, "slab_gap_eV": 1.019, "highest_filled_state_shares": {"O": 0.68, "Si": 0.0, "Hf": 0.02, "Ag": 0.29, "Sn": 0.0}, "lowest_empty_state_shares": {"O": 0.55, "Si": 0.04, "Hf": 0.0, "Ag": 0.01, "Sn": 0.4}, "threshold_shift_V": -1.129, "largest_force_left_eV_per_angstrom": 1.375, "dopants": {"Ag": {"effective_coordination_number": 3.07, "oxygen_bond_angstrom": 2.376, "share_of_its_oxygens_on_Si": 0.43, "share_of_its_oxygens_on_Hf": 0.71}, "Sn": {"effective_coordination_number": 4.85, "oxygen_bond_angstrom": 2.047, "share_of_its_oxygens_on_Si": 0.39, "share_of_its_oxygens_on_Hf": 0.52}}, "Si_O_Si_bridges": 42, "oxygens_on_one_Si": 13, "O_O_bonds": 0}, "structure_from_the_learned_potentials": {"cell_angstrom": [10.5, 10.5, 29.0], "elements": "O O O O Si O O Si Si Si O O Si O O O O Si Si O O O O O Si Si O Si O O O O O Si Si Si O Si Si Si Si O O O O O O Si O O O O O O O O O O Si Si Si O O Si O O Si O O O Si O O O Hf O O Hf O O O Hf O O Hf O Hf Hf O O O O Hf Hf Hf O O O Hf Hf O O O O O O O Hf Hf Hf Hf O O Hf Hf O O O O Hf O O Hf Hf O Hf O Hf O O O Hf O O O O O O Hf O O O O O Ag O O Sn O Sn O O O Sn Ag O O O Sn O O Sn O Sn O", "tags": "010010111110011101101110100110101000000001110010011010100001000001101110212112121222212221121112211222222211111112221111121121121212121222221211111111111111111111111", "positions_angstrom": [[6.782, 2.084, 7.351], [9.583, 5.514, 13.775], [2.41, 1.189, 8.148], [6.141, 0.869, 5.111], [1.759, 4.946, 12.15], [6.708, 7.78, 6.38], [7.017, 6.896, 10.206], [10.233, 2.065, 10.86], [10.479, 5.004, 9.678], [5.624, 8.924, 12.461], [3.305, 4.398, 12.242], [4.824, 8.987, 5.232], [7.979, 6.825, 6.798], [5.077, 2.328, 11.863], [4.637, 6.233, 9.596], [1.343, 5.242, 10.574], [10.348, 5.186, 8.033], [2.28, 0.544, 9.641], [8.502, 7.359, 9.767], [9.706, 1.882, 7.754], [1.209, 1.39, 10.546], [8.892, 8.678, 10.581], [9.435, 6.105, 10.206], [5.014, 4.557, 7.548], [5.126, 1.003, 10.897], [10.426, 5.354, 6.418], [1.465, 5.712, 5.966], [0.417, 3.833, 16.462], [2.016, 9.47, 9.257], [2.702, 5.34, 8.244], [10.051, 3.489, 10.099], [10.083, 3.88, 5.861], [7.946, 3.1, 14.796], [9.359, 0.531, 8.588], [7.016, 2.098, 5.738], [4.957, 0.007, 5.839], [5.346, 5.989, 5.29], [6.513, 0.741, 8.208], [1.21, 9.049, 7.872], [5.143, 7.518, 5.899], [9.977, 2.309, 6.207], [7.099, 8.475, 13.028], [7.69, 0.168, 14.279], [9.542, 2.027, 12.338], [9.336, 6.486, 5.922], [7.905, 10.429, 8.227], [3.631, 0.594, 10.491], [2.366, 6.455, 7.116], [0.948, 1.643, 5.872], [4.994, 7.617, 11.742], [6.008, 1.333, 9.6], [7.331, 5.355, 6.987], [0.878, 6.158, 18.587], [8.602, 1.874, 5.398], [4.122, 3.662, 9.879], [1.222, 7.476, 7.662], [6.362, 3.542, 5.338], [3.753, 7.246, 6.762], [2.174, 0.802, 6.552], [5.64, 6.437, 10.842], [5.979, 4.816, 6.268], [10.334, 9.829, 8.147], [5.356, 10.391, 7.437], [4.13, 4.898, 8.864], [1.809, 9.721, 6.524], [1.659, 6.269, 13.094], [4.572, 3.823, 11.453], [3.577, 0.885, 5.732], [9.276, 0.965, 10.122], [5.743, 4.965, 11.57], [9.348, 8.718, 16.282], [8.545, 7.534, 8.117], [7.7, 5.586, 22.062], [9.438, 4.301, 20.021], [2.448, 6.705, 22.359], [10.305, 3.585, 17.929], [10.278, 5.333, 16.26], [9.45, 1.453, 22.36], [2.462, 1.767, 20.244], [7.698, 8.112, 21.87], [9.43, 6.941, 20.159], [4.198, 4.121, 23.459], [4.19, 2.864, 21.876], [5.948, 8.077, 23.822], [2.448, 1.456, 22.36], [9.453, 10.422, 16.51], [5.95, 6.703, 22.354], [4.197, 9.37, 23.457], [2.451, 5.271, 23.889], [7.882, 8.295, 15.83], [2.279, 6.746, 16.08], [0.695, 8.111, 21.873], [7.773, 8.325, 19.743], [2.55, 0.264, 18.583], [4.153, 3.092, 19.673], [5.951, 5.269, 23.882], [0.696, 2.862, 21.878], [5.847, 6.9, 20.244], [5.93, 0.331, 18.561], [5.949, 1.454, 22.359], [9.449, 2.826, 23.83], [2.446, 8.078, 23.828], [5.948, 0.018, 23.885], [2.449, 0.02, 23.886], [4.198, 0.339, 22.067], [7.698, 2.861, 21.875], [7.608, 4.513, 18.143], [9.348, 5.742, 18.37], [7.74, 3.17, 19.676], [0.662, 2.987, 19.724], [4.131, 8.269, 19.835], [5.118, 8.023, 16.011], [6.139, 0.477, 16.406], [0.698, 9.367, 23.457], [7.699, 9.366, 23.456], [9.449, 0.016, 23.887], [7.536, 6.923, 18.338], [2.499, 9.564, 20.182], [5.923, 4.211, 20.031], [9.397, 0.411, 18.599], [4.309, 9.573, 18.211], [7.699, 0.337, 22.068], [0.532, 6.518, 14.702], [5.929, 5.668, 18.618], [9.448, 8.075, 23.825], [0.82, 8.007, 19.6], [2.801, 10.438, 16.309], [7.7, 4.12, 23.455], [6.056, 1.692, 20.116], [9.447, 5.269, 23.884], [0.013, 2.739, 15.335], [0.699, 4.118, 23.462], [2.504, 7.001, 20.319], [5.947, 2.829, 23.827], [1.773, 8.843, 17.974], [0.699, 0.335, 22.067], [0.7, 5.584, 22.068], [2.447, 2.828, 23.832], [9.45, 6.703, 22.355], [4.19, 8.114, 21.873], [0.766, 1.253, 18.398], [4.198, 5.588, 22.068], [9.711, 9.449, 19.883], [7.679, 9.798, 18.377], [1.01, 0.708, 15.406], [5.863, 10.194, 11.474], [9.356, 1.734, 20.181], [9.574, 3.55, 13.65], [4.417, 4.392, 17.961], [2.628, 5.482, 17.803], [2.039, 3.976, 16.508], [4.178, 1.615, 18.302], [4.83, 9.471, 13.742], [6.338, 9.298, 15.106], [3.439, 2.155, 16.05], [9.777, 7.918, 17.629], [10.394, 8.366, 15.047], [5.937, 9.404, 20.06], [3.3, 8.463, 16.568], [4.082, 6.913, 18.215], [2.352, 4.119, 19.423], [7.848, 1.438, 15.813], [0.892, 3.731, 12.746], [8.859, 9.483, 12.536], [7.846, 1.799, 17.979]]}, "structure_after_r2SCAN": {"cell_angstrom": [10.5, 10.5, 29.0], "elements": "O O O O Si O O Si Si Si O O Si O O O O Si Si O O O O O Si Si O Si O O O O O Si Si Si O Si Si Si Si O O O O O O Si O O O O O O O O O O Si Si Si O O Si O O Si O O O Si O O O Hf O O Hf O O O Hf O O Hf O Hf Hf O O O O Hf Hf Hf O O O Hf Hf O O O O O O O Hf Hf Hf Hf O O Hf Hf O O O O Hf O O Hf Hf O Hf O Hf O O O Hf O O O O O O Hf O O O O O Ag O O Sn O Sn O O O Sn Ag O O O Sn O O Sn O Sn O", "tags": "010010111110011101101110100110101000000001110010011010100001000001101110212112121222212221121112211222222211111112221111121121121212121222221211111111111111111111111", "positions_angstrom": [[6.782, 2.084, 7.351], [9.745, 4.759, 14.048], [2.41, 1.189, 8.148], [6.141, 0.869, 5.111], [1.635, 4.455, 12.003], [6.708, 7.78, 6.38], [7.024, 6.914, 10.284], [10.326, 2.093, 10.984], [10.378, 4.916, 9.658], [5.619, 8.887, 12.396], [3.134, 3.837, 12.164], [4.824, 8.987, 5.232], [7.979, 6.825, 6.798], [5.247, 2.338, 11.851], [4.664, 6.245, 9.543], [1.292, 5.024, 10.499], [10.348, 5.186, 8.033], [2.324, 0.506, 9.623], [8.498, 7.368, 9.774], [9.706, 1.882, 7.754], [1.216, 1.308, 10.489], [8.939, 8.758, 10.549], [9.464, 6.139, 10.204], [5.014, 4.557, 7.548], [5.187, 1.037, 10.888], [10.426, 5.354, 6.418], [1.465, 5.712, 5.966], [1.133, 2.693, 16.284], [2.061, 9.439, 9.242], [2.702, 5.34, 8.244], [9.847, 3.417, 10.088], [10.083, 3.88, 5.861], [8.322, 2.288, 15.143], [9.359, 0.531, 8.588], [7.016, 2.098, 5.738], [4.957, 0.007, 5.839], [5.346, 5.989, 5.29], [6.513, 0.741, 8.208], [1.21, 9.049, 7.872], [5.143, 7.518, 5.899], [9.977, 2.309, 6.207], [7.146, 8.408, 12.69], [8.235, -0.337, 13.995], [9.438, 1.44, 12.369], [9.336, 6.486, 5.922], [7.905, 10.429, 8.227], [3.704, 0.575, 10.496], [2.366, 6.455, 7.116], [0.948, 1.643, 5.872], [4.872, 7.707, 11.624], [6.08, 1.334, 9.614], [7.331, 5.355, 6.987], [1.543, 4.954, 18.417], [8.602, 1.874, 5.398], [4.182, 3.644, 9.853], [1.222, 7.476, 7.662], [6.362, 3.542, 5.338], [3.753, 7.246, 6.762], [2.174, 0.802, 6.552], [5.588, 6.476, 10.834], [5.979, 4.816, 6.268], [10.334, 9.829, 8.147], [5.356, 10.391, 7.437], [4.13, 4.898, 8.864], [1.809, 9.721, 6.524], [1.607, 5.516, 13.186], [4.544, 3.758, 11.446], [3.577, 0.885, 5.732], [9.294, 0.92, 10.158], [5.525, 5.048, 11.654], [9.798, 7.959, 15.695], [8.545, 7.534, 8.117], [8.443, 4.229, 21.918], [10.183, 2.914, 19.87], [3.191, 5.348, 22.214], [11.074, 2.205, 17.715], [10.852, 4.127, 16.244], [10.193, 0.097, 22.215], [3.166, 0.456, 20.095], [8.441, 6.755, 21.725], [10.158, 5.604, 19.993], [4.941, 2.764, 23.314], [4.933, 1.508, 21.731], [6.691, 6.721, 23.677], [3.191, 0.099, 22.216], [9.946, 9.575, 16.23], [6.693, 5.347, 22.209], [4.94, 8.014, 23.312], [3.194, 3.914, 23.744], [8.271, 7.623, 15.35], [2.728, 5.676, 15.899], [1.438, 6.755, 21.728], [8.474, 6.97, 19.574], [3.264, -1.033, 18.479], [4.826, 1.809, 19.569], [6.694, 3.913, 23.738], [1.439, 1.505, 21.733], [6.598, 5.58, 20.035], [6.645, -0.968, 18.473], [6.692, 0.097, 22.214], [10.192, 1.47, 23.686], [3.189, 6.721, 23.684], [6.691, -1.339, 23.741], [3.192, -1.337, 23.742], [4.941, -1.018, 21.922], [8.441, 1.505, 21.73], [8.313, 3.13, 18.054], [10.054, 4.304, 18.302], [8.41, 1.811, 19.622], [1.369, 1.594, 19.563], [4.872, 6.96, 19.673], [5.473, 7.07, 15.371], [6.71, -0.53, 16.253], [1.441, 8.01, 23.313], [8.442, 8.009, 23.311], [10.192, -1.34, 23.742], [8.342, 5.582, 18.138], [3.291, 8.23, 20.087], [6.615, 2.891, 19.902], [10.091, -0.938, 18.396], [5.033, 8.274, 18.02], [8.442, -1.02, 21.924], [0.804, 5.812, 14.963], [6.684, 4.31, 18.446], [10.191, 6.718, 23.68], [1.612, 6.686, 19.562], [3.342, 9.249, 16.291], [8.443, 2.763, 23.31], [6.779, 0.355, 20.035], [10.19, 3.912, 23.74], [0.655, 1.803, 14.991], [1.442, 2.762, 23.317], [3.311, 5.603, 20.129], [6.69, 1.472, 23.682], [2.441, 7.544, 17.926], [1.442, -1.022, 21.923], [1.444, 4.227, 21.924], [3.19, 1.472, 23.687], [10.194, 5.346, 22.211], [4.933, 6.757, 21.728], [1.46, -0.129, 18.273], [4.941, 4.231, 21.923], [10.441, 8.026, 19.563], [8.366, 8.453, 18.182], [1.768, -0.234, 15.235], [6.027, 10.259, 11.518], [10.059, 0.334, 20.018], [9.761, 2.848, 13.901], [5.095, 3.132, 17.862], [3.315, 4.256, 17.719], [2.744, 2.868, 16.312], [4.906, 0.327, 18.222], [5.035, 9.344, 13.797], [6.641, 8.508, 14.813], [4.228, 1.016, 15.977], [10.421, 6.855, 16.726], [10.806, 7.721, 14.444], [6.655, 8.092, 19.924], [3.849, 7.262, 16.42], [4.768, 5.689, 17.888], [3.002, 2.803, 19.238], [8.399, 0.505, 15.881], [0.587, 3.127, 12.152], [8.505, 9.942, 12.049], [8.435, 0.495, 17.962]]}, "run_times": ["melt and quench of 2 cells with the learned potential PET-MAD, 64 runs (165 atoms): 2,189 to 5,012 s each on 4 vCPUs (AMD EPYC, Intel Xeon).", "r²SCAN relaxation, 127 runs (165 atoms): 136 to 1,533 s each on 16 vCPUs (AMD EPYC, Intel Xeon).", "HSE06 single point, 4 runs (165 atoms): 758 to 1,166 s each on 16 vCPUs (Intel Xeon)."]}